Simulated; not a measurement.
{"formula": "Cs3ScSe3", "space_group": "C2/m", "property": "refractive index and optical absorption", "method": {"name": "r²SCAN+rVV10 by independent particles, moved to HSE06's gap, without excitons, local fields, phonons or spin–orbit coupling", "program": "dft", "known_error": "In our tests on 54 crystals with direct gaps over 1.2 eV, it missed the refractive index measured below the gap by 3% on average, while Abbe numbers were about a quarter too high, and absorption near the edge was often only half the measured."}, "notes": ["The onsets share the error of HSE06's gap. In our tests on 150 semiconductors to which it gave 1 to 4 eV, HSE06 missed the measured gap by 0.3 eV on average, and was up to about 1 eV too narrow in ionic ones.", "Coordinates of k are in the reciprocal axes of the conventional cell.", "The remaining notes are on the crystal's structure and ground state.", "The gap in r²SCAN+rVV10 is typically 20 to 30% too narrow, by our tests."], "structure": {"cell": {"a": 9.542, "b": 14.12, "c": 8.723, "beta": 103.28}, "sites": [["Cs", "4g", 0, 0.1738, 0], ["Cs", "4h", 0, 0.2638, 0.5], ["Cs", "4i", 0.3822, 0, 0.1409], ["Sc", "4i", 0.1642, 0, 0.6463], ["Se", "4i", 0.1058, 0, 0.339], ["Se", "8j", 0.2082, 0.3551, 0.223]], "relaxed_in": "r²SCAN+rVV10", "starting_structure": "a calculated one from the Open Quantum Materials Database"}, "values": {"refractive_index_at_long_wavelengths": 1.96, "electronic_permittivity": 3.82, "refractive_index_at_589_nm": 2.04, "refractive_index_at_589_nm_by_polarisation": {"at 32° from c": 1.98, "along b": 2.06, "at 45° from a": 2.09}, "birefringence_at_long_wavelengths": 0.084, "birefringence_at_589_nm": 0.106, "abbe_number": 14, "onset_of_direct_absorption_at_1_per_μm_eV": 3.69, "onset_above_band_gap_eV": 0.49, "onset_of_direct_absorption_at_10_per_μm_eV": 3.99, "direct_absorption_at_589_nm_per_μm": 0, "efficiency_of_an_ideal_solar_cell_0.5_μm_thick_by_direct_absorption_percent": 0.9}, "ground_state": {"method": "r²SCAN+rVV10", "program": "dft", "energy_above_hull_meV_per_atom": 0, "magnetic_order": "none"}, "notes_on_the_results": {"notes": ["Every transition is moved up by 0.66 eV, which makes the least direct gap 3.21 eV, as in HSE06. That is also its band gap, to within 0.02 eV.", "The transition across r²SCAN+rVV10's least direct gap, at the zone-boundary point k = (0, 1, 0), is forbidden or nearly so: its Kane energy 2|p|²/m is under 0.01 eV. The first transition at that point whose mean Kane energy is 1 eV or more lies 0.74 eV higher.", "Direct absorption that is under 1 per μm, but can still matter in a thick piece, begins at the least direct gap of 3.21 eV.", "Some polarisation reaches 1 per μm at 3.45 eV, and at 3.85 eV all of them do, a spread of 0.40 eV. The first polarisation lies along b and the last along b, 0° apart. In between, the strongest absorption falls back to 0.39 per μm, at 3.64 eV.", "Up to 10 eV, the mean ε₂, smoothed by 0.1 eV, has peaks of 4.9 at 4.8 eV, 4.7 at 5.4 eV and 4.5 at 6.7 eV.", "Sunlight (AM1.5G) offers 1.1 mA/cm² above the band gap of 3.20 eV, of which a film 500 nm thick on a mirror, with no reflection at its front, absorbs 0.4. With only the radiative loss of a perfect absorber with that gap, a film's efficiency would be 0.9%."]}, "run_times": {"this_property": ["HSE06 single point with band energies (14 atoms, 3×3×3 k-mesh, bands at 5 k-points): 26 s on 32 vCPUs (Intel Xeon).", "r²SCAN+rVV10 single point with independent-particle optics (14 atoms, 30 k-points, 191 bands, k·p interpolation between the k-points): 71 s on 4 vCPUs (AMD EPYC).", "r²SCAN+rVV10 single point with independent-particle optics (14 atoms, 30 k-points, 1 k-point for the optics, 47 empty bands): 86 s on 4 vCPUs (Intel Xeon).", "Together these used 24 vCPU-minutes."]}}